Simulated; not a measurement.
{"formula": "SrAg6Sn6", "space_group": "Immm", "property": "Mössbauer parameters", "of": {"nucleus": "119Sn"}, "method": {"name": "r²SCAN", "program": "dft", "known_error": "In our tests its isomer shifts missed 27 measured ones by 0.12 mm/s on average, and its splittings were typically a quarter off, and too large for tin(II)."}, "notes": ["The parameters are for atoms at rest. Velocities are for the γ ray of 23.87 keV. The splitting has the sign of eQVzz, for the excited level's tabulated quadrupole moment Q of −132 mb (Stone, IAEA, INDC(NDS)-0833, 2021). A site's number counts its element's sites in the structure's order.", "The isomer shift is against CaSnO₃ or SnO₂, from the density at the nucleus by a straight line that is fitted to the measured shifts of 27 sites. How well it ranks similar crystals hasn't been tested.", "Spin–orbit coupling is left out, which can move the gradients at and beside Sn. In our tests it moved some heavy elements' by next to nothing, and Bi's in Bi₂Se₃ by over half.", "The remaining notes are on the crystal's structure and ground state.", "r²SCAN puts grey tin, the reference for Sn, about 0.1 eV per atom too far below white tin, the metal (against the real difference in Mehl et al., arXiv:2010.07168). So a metal's formation energy can be about 0.1 eV too high for each Sn atom, as our fit to measured intermetallics also finds, with a wide scatter. That changes its energy above the hull only where elemental Sn is a competing phase."], "structure": {"cell": {"a": 5.981, "b": 9.635, "c": 10.196}, "sites": [["Sr", "2a", 0, 0, 0], ["Ag", "4h", 0, 0.2563, 0.5], ["Ag", "8k", 0.25, 0.25, 0.25], ["Sn", "4g", 0, 0.3482, 0], ["Sn", "4i", 0, 0, 0.3416], ["Sn", "4j", 0.5, 0, 0.1731]], "relaxed_in": "r²SCAN", "starting_structure": "a calculated one from the Alexandria database"}, "values": {"sites": {"Sn1": {"isomer_shift_mm_per_s": 2.48, "quadrupole_splitting_mm_per_s": 1.05, "Vzz_1e21_V_per_m2": -12.7, "asymmetry": 0.0, "Vzz_axis": "along b (towards a neighbouring Sn)"}, "Sn2": {"isomer_shift_mm_per_s": 2.63, "quadrupole_splitting_mm_per_s": -1.21, "Vzz_1e21_V_per_m2": 13.5, "asymmetry": 0.7, "Vzz_axis": "along a"}, "Sn3": {"isomer_shift_mm_per_s": 2.28, "quadrupole_splitting_mm_per_s": -0.84, "Vzz_1e21_V_per_m2": 10.1, "asymmetry": 0.17, "Vzz_axis": "along c"}}, "mean_isomer_shift_mm_per_s": 2.46}, "ground_state": {"method": "r²SCAN", "program": "dft", "energy_above_hull_meV_per_atom": 71, "magnetic_order": "none"}, "notes_on_the_results": {"notes": ["By Löwdin's projections, Sn1's valence shell holds 1.61 s and 2.80 p electrons, of which the p orbital along the axis of Vzz holds 0.96 electrons, and the two across it 0.92 each on average; Sn2's valence shell holds 1.67 s and 2.72 p electrons, of which the p orbital along the axis of Vzz holds 0.75 electrons, and the two across it 0.99 each on average; Sn3's valence shell holds 1.57 s and 2.93 p electrons, of which the p orbital along the axis of Vzz holds 0.84 electrons, and the two across it 1.04 each on average. These counts move charge from anions to cations, so they compare only between sites with like neighbours, and to about 0.03 electron. In our tests such counts followed large changes of a gradient, but not always those of about 10%. In a few test crystals an s electron was worth about +3.6 mm/s of shift, and a p electron −0.4."]}, "run_times": {"this_property": ["r²SCAN single point with electric field gradients, 2 runs (13 atoms): 14 s (320 k-points) and 20 s (720 k-points) on 16 vCPUs (AMD EPYC).", "r²SCAN single point (13 atoms, 320 k-points): 19 s on 16 vCPUs (AMD EPYC).", "Together these used 14 vCPU-minutes."]}}